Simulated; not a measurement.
{"formula": "C14H13N3O2S", "space_group": "P-1", "property": "relaxed structure and formation energy", "method": {"name": "r²SCAN+rVV10", "program": "dft", "known_error": "On molecular and organic crystals with hydrogen in our tests, none with a Hubbard U, it put 14 formation energies 0.1 eV per atom below their measured enthalpies, and made volumes 5% too small, on average. Its competing phases and elements may have used any of our builds. Put on one zero, their energies agreed within 0.13 meV per atom in nine of ten, but about one magnetic run in fifty ended in another state."}, "notes": ["The hull is built from a list of measured and predicted phases of these elements, in the same method. Most of those were relaxed by a learned potential and then loosely by DFT, which in a few left the potential's cell as it was.", "The formation energy leaves out zero-point energy, which matters with so much hydrogen.", "The cohesive energy is relative to free atoms, and not to free molecules.", "An organic compound can lie far above the hull and still keep, since its bonds change only over high barriers.", "The groups are judged by their atoms' distances, and leave out bonds to metals.", "A label such as C1 counts that element's sites, in the structure's order.", "The formation energy is relative to graphite, H₂ molecules, O₂ molecules, N₂ molecules and orthorhombic S₈.", "Our list of phases has no other structure of this formula, so none was compared.", "In a crystal of molecules, the gap in r²SCAN+rVV10 was typically 35 to 45% narrower than by G₀W₀ in our tests."], "values": {"formation_energy_eV_per_atom": -0.078, "energy_above_hull_meV_per_atom": 267, "cohesive_energy_eV_per_atom": 4.97, "band_gap_eV": 2.63, "gap_is_direct": false, "least_direct_gap_eV": 2.64, "density_g_per_cm3": 1.54, "volume_Å3_per_atom": 9.41, "magnetic_order": "none", "covalent_groups_of_non_metals_per_formula_unit": {"C14H13N3O2S": 1}, "dimensions_of_bonding": 0, "is_polar": false, "nearest_neighbours_Å": {"C–H": 1.08, "C–O": 1.22, "C–N": 1.3, "N–N": 1.35, "C–C": 1.38, "C–S": 1.72}, "neighbours": {"C1": "3 H at 1.09 Å and 1 C at 1.52 Å", "C2": "1 N at 1.30 Å, 1 C at 1.48 Å (N–C–C 124°) and 1 S at 1.77 Å", "C3": "2 H at 1.09 and 1.10 Å (106° apart) and 2 C at 1.48 and 1.52 Å (C–C–C 113°)", "C4": "2 N at 1.32 and 1.36 Å (113° apart) and 1 S at 1.72 Å", "C5 and C8": "1 N at 1.37 to 1.39 Å and 2 C at 1.41 to 1.45 Å", "C6": "3 H (2 at 1.09 and 1 at 1.10 Å) and 1 O at 1.43 Å", "C7": "1 H at 1.11 Å, 1 O at 1.22 Å and 1 C at 1.43 Å (O–C–C 125°)", "C9, C10, C12 and C14": "1 H at 1.08 Å and 2 C at 1.38 to 1.40 Å (C–C–C 119 to 121°)", "C11": "3 C (2 at 1.40 and 1 at 1.45 Å)", "C13": "1 O at 1.35 Å and 2 C at 1.40 Å", "H1, H2, H3, H4, H5, H6, H7, H8, H9, H10, H11, H12 and H13": "1 C at 1.08 to 1.11 Å", "O1": "1 C at 1.22 Å", "O2": "2 C at 1.35 and 1.43 Å (118° apart)", "N1": "1 C at 1.30 Å and 1 N at 1.35 Å (C–N–N 109°)", "N2": "1 N at 1.35 Å and 2 C at 1.36 and 1.39 Å", "N3": "2 C at 1.32 and 1.37 Å (104° apart)", "S": "2 C at 1.72 and 1.77 Å (88° apart)"}, "lowest_mixture_of_other_formulas": [{"formula": "C", "share_of_atoms": 0.409}, {"formula": "(NH4)2S", "space_group": "Fm-3m", "share_of_atoms": 0.333, "formation_energy_eV_per_atom": -0.377, "structure_is_from": "OQMD"}, {"formula": "(NH4)2CO3·H2O", "space_group": "Pnma", "share_of_atoms": 0.258, "formation_energy_eV_per_atom": -0.855, "structure_is_from": "OQMD"}], "energy_above_that_mixture_meV_per_atom": 267}, "structure": {"cell": {"a": 7.351, "b": 9.475, "c": 10.411, "alpha": 113.67, "beta": 91.67, "gamma": 108.18}, "sites": [["C", "2i", 0.0259, 0.2581, 0.3623], ["C", "2i", 0.0525, 0.2906, 0.1354], ["C", "2i", 0.0473, 0.8172, 0.7976], ["C", "2i", 0.2091, 0.5205, 0.0802], ["C", "2i", 0.2705, 0.3843, 0.8673], ["C", "2i", 0.2809, 0.9383, 0.3621], ["C", "2i", 0.3092, 0.2559, 0.7527], ["C", "2i", 0.3332, 0.5557, 0.9086], ["C", "2i", 0.3559, 0.5686, 0.6762], ["C", "2i", 0.4028, 0.1009, 0.1875], ["C", "2i", 0.412, 0.644, 0.8249], ["C", "2i", 0.4191, 0.6553, 0.597], ["C", "2i", 0.4595, 0.1791, 0.336], ["C", "2i", 0.4676, 0.1898, 0.109], ["H", "2i", 0.0062, 0.6295, 0.5814], ["H", "2i", 0.0287, 0.9357, 0.8526], ["H", "2i", 0.0467, 0.8298, 0.5964], ["H", "2i", 0.1826, 0.2881, 0.3847], ["H", "2i", 0.1414, 0.9213, 0.3064], ["H", "2i", 0.2038, 0.8416, 0.8167], ["H", "2i", 0.2591, 0.9067, 0.4514], ["H", "2i", 0.2563, 0.4423, 0.6232], ["H", "2i", 0.3102, -0.0277, 0.1335], ["H", "2i", 0.3524, 0.8634, 0.2879], ["H", "2i", 0.4012, 0.2986, 0.684], ["H", "2i", 0.3752, 0.5975, 0.4822], ["H", "2i", 0.4237, 0.1302, -0.0059], ["O", "2i", 0.2525, 0.1107, 0.7303], ["O", "2i", 0.4037, 0.1078, 0.4242], ["N", "2i", 0.0971, 0.2371, 0.0092], ["N", "2i", 0.1858, 0.3667, 0.9803], ["N", "2i", 0.2956, 0.6378, 0.0409], ["S", "2i", 0.1202, 0.5072, 0.227]], "relaxed_in": "r²SCAN+rVV10", "before_relaxation": {"source": "a measured one from the Crystallography Open Database", "space_group": "P-1", "cell": {"a": 7.693, "b": 9.72, "c": 10.492, "alpha": 113.56, "beta": 91.25, "gamma": 109.42}, "sites": [["C", "2i", 0.0136, 0.255, 0.3563], ["C", "2i", 0.052, 0.293, 0.1335], ["C", "2i", 0.0527, 0.8143, 0.8022], ["C", "2i", 0.2096, 0.5182, 0.0785], ["C", "2i", 0.2712, 0.3865, 0.8691], ["C", "2i", 0.2813, 0.9454, 0.3578], ["C", "2i", 0.3018, 0.2582, 0.7543], ["C", "2i", 0.3313, 0.5524, 0.9086], ["C", "2i", 0.3592, 0.5692, 0.6788], ["C", "2i", 0.402, 0.1092, 0.185], ["C", "2i", 0.4117, 0.641, 0.8257], ["C", "2i", 0.4256, 0.6553, 0.6019], ["C", "2i", 0.4543, 0.1841, 0.3316], ["C", "2i", 0.4694, 0.1977, 0.1087], ["H", "2i", 0.004, 0.641, 0.594], ["H", "2i", 0.044, 0.917, 0.853], ["H", "2i", 0.063, 0.819, 0.61], ["H", "2i", 0.149, 0.279, 0.377], ["H", "2i", 0.163, 0.93, 0.308], ["H", "2i", 0.185, 0.834, 0.823], ["H", "2i", 0.269, 0.922, 0.434], ["H", "2i", 0.274, 0.464, 0.635], ["H", "2i", 0.319, 0.002, 0.141], ["H", "2i", 0.343, 0.887, 0.296], ["H", "2i", 0.377, 0.293, 0.692], ["H", "2i", 0.39, 0.608, 0.506], ["H", "2i", 0.431, 0.146, 0.006], ["O", "2i", 0.2443, 0.1184, 0.7337], ["O", "2i", 0.3969, 0.1125, 0.419], ["N", "2i", 0.0984, 0.239, 0.0102], ["N", "2i", 0.1887, 0.3688, 0.9815], ["N", "2i", 0.2936, 0.6337, 0.0396], ["S", "2i", 0.1172, 0.5044, 0.2228]]}}, "measured": ["Measured at an unlisted temperature: a = 7.693 Å, b = 9.720 Å, c = 10.492 Å, α = 113.56°, β = 91.25° and γ = 109.42° (Acta Crystallographica E, 2007; COD 2212988). The relaxed volume is 6.9% smaller. In the measured cell, the relaxed fractional coordinates put every atom but H within 0.11 Å of its measured place, and every H within 0.28 Å. A measured place of H is often rough, above all where it was found with X-rays, which hardly see H and put it too near the atom that it is bonded to."], "notes_on_the_results": {"notes": ["DFT reaches this structure both by itself and after a learned potential has taken the relaxation's first steps. No distortion of lower symmetry was looked for, except any that an order of spins or orbitals brings, so the crystal may be unstable against one.", "Its volume ends 7% smaller than in the measured structure from which it began. The calculation leaves out thermal and zero-point expansion.", "The strongest bonds, judged by their lengths, form separate C₁₄H₁₃O₂N₃S groups, and the shortest contact between those is H–H at 2.26 Å. Between atoms other than H it is C–O at 3.08 Å.", "No moments survive from a start with parallel spins.", "The band gap is indirect, from the zone-boundary point k = (0, 0.5, 0) to the zone-boundary point k = (0, 0.5, −0.5). The least direct gap lies at the zone-boundary point k = (0, 0.5, 0). Here k is in the reciprocal axes of the conventional cell."]}, "run_times": {"relaxation_and_ground_state": ["The learned potential PET-MAD, first guess at the structure, which DFT may not use (66 atoms): 31 s on 4 vCPUs (Intel Xeon).", "r²SCAN+rVV10 single point, 2 runs (66 atoms, 18 k-points, spin-polarised): 14 to 24 s each on 16 vCPUs.", "r²SCAN+rVV10 relaxation, 5 runs (66 atoms): from 9 s (18 k-points, 2 steps) to 33 s (12 k-points, 12 steps) on 16 vCPUs (AMD EPYC), summing to 1.8 min.", "r²SCAN+rVV10 single point with band energies, 2 runs (66 atoms, 18 k-points): 30 s (bands at 38 k-points) and 37 s (bands at 77 k-points) on 16 vCPUs (Intel Xeon).", "Together these used 58 vCPU-minutes."]}}